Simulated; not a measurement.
{"formula": "ZnCoTeO6", "space_group": "P-31c", "property": "relaxed structure and formation energy", "method": {"name": "r²SCAN+U (U = 2.3 eV on Co)", "program": "dft", "known_error": "On oxides and halides with a U in our tests, it missed measured formation enthalpies by 0.03 eV per atom and volumes by 1% on average. Its competing phases and elements may have used any of our builds. Put on one zero, their energies agreed within 0.13 meV per atom in nine of ten, but about one magnetic run in fifty ended in another state."}, "notes": ["A learned potential took the relaxation's first steps, and DFT finished it. No distortion of lower symmetry was looked for, except any that an order of spins or orbitals brings, so the crystal may be unstable against one.", "The values with spin–orbit coupling rest on a further run, with no atom moved and the spins started along c. All the others leave it out.", "The hull is built from a list of measured and predicted phases of these elements, in the same method. Most of those were relaxed by a learned potential and then loosely by DFT, which in a few left the potential's cell as it was.", "The energies of the metals with a U, and of O₂, F₂ and Cl₂, each have a shift that is fitted to measured formation enthalpies.", "The formation energy is relative to hcp Zn, Co's fitted energy, trigonal Te and O₂'s fitted energy.", "Our list of phases has no other structure of this formula, so none was compared.", "Its gap is called direct or indirect in the zone of the magnetic cell, which is twice as large as the crystal's primitive cell and folds its bands.", "In our tests on oxides, the gap in r²SCAN with a U missed measured ones by 0.5 eV on average, and was about as often too wide as too narrow.", "r²SCAN+U can choose the wrong magnetic order, or give one to a crystal that really has none."], "caution": "Some of these results are doubtful; see the notes after them.", "values": {"formation_energy_eV_per_atom": -1.194, "energy_above_hull_meV_per_atom": 60, "band_gap_eV": 1.42, "gap_is_direct": false, "least_direct_gap_eV": 1.43, "density_g_per_cm3": 6.11, "volume_Å3_per_atom": 10.5, "magnetic_order": "antiferromagnetic", "kind_of_order_is_decided_in_this_method": true, "net_moment_μB_per_formula_unit": 0.0, "formation_energy_with_spin_orbit_eV_per_atom": -1.187, "band_gap_with_spin_orbit_eV": 1.41, "dimensions_of_bonding": 3, "is_polar": false, "nearest_neighbours_Å": {"Co–O": 1.87, "Te–O": 1.93, "Zn–O": 2.13}, "neighbours": {"Zn": "6 O at 2.13 Å [ZnO₆ octahedron]", "Co": "6 O at 1.87 Å [CoO₆ octahedron, angles 84 to 93°]", "Te": "6 O at 1.93 Å [TeO₆ octahedron, angles 81 to 94°]", "O": "1 Co at 1.87 Å, 1 Te at 1.93 Å and 1 Zn at 2.13 Å"}, "shortest_distances_of_other_pairs_Å": {"Zn–Co": 3.62}, "lowest_mixture_of_other_formulas": [{"formula": "ZnTeO4", "space_group": "Pbcn", "share_of_atoms": 0.444, "formation_energy_eV_per_atom": -1.354, "structure_is_by_analogy": true}, {"formula": "ZnCo2O4", "space_group": "Fd-3m", "share_of_atoms": 0.259, "formation_energy_eV_per_atom": -1.439, "structure_is_from": "the Materials Project"}, {"formula": "CoTeO4", "space_group": "P2_1/c", "share_of_atoms": 0.222, "formation_energy_eV_per_atom": -1.258, "structure_is_from": "the Materials Project"}, {"formula": "O2", "share_of_atoms": 0.074}], "energy_above_that_mixture_meV_per_atom": 60}, "structure": {"cell": {"a": 4.941, "c": 8.939}, "sites": [["Zn", "2b", 0, 0, 0], ["Co", "2c", "1/3", "2/3", 0.25], ["Te", "2d", "2/3", "1/3", 0.25], ["O", "12i", 0.0088, 0.3588, 0.135]], "relaxed_in": "r²SCAN+U (U = 2.3 eV on Co)", "before_relaxation": {"source": "a calculated one from the Alexandria database", "space_group": "P-31c", "cell": {"a": 5.001, "c": 9.093}, "sites": [["Zn", "2b", 0, 0, 0], ["Co", "2c", "1/3", "2/3", 0.25], ["Te", "2d", "2/3", "1/3", 0.25], ["O", "12i", 0.0102, 0.3611, 0.135]]}}, "notes_on_the_results": {"notes": ["Through its 6 O, Zn shares corners with 6 Co and 6 Te. Through its 6 O, Co shares edges with 3 Te, and corners with 6 Zn. Through its 6 O, Te shares edges with 3 Co, and corners with 6 Zn.", "Occupations of the d shells' natural orbitals, out of 1 for each spin, with U = 2.3 eV on Co: Co, majority 1.00, 0.99 × 2, 0.53 × 2 and minority 0.99 × 2, 0.41 × 2, 0.21.", "The electrons with a U may settle in several states, and this is the lowest that a search found in this cell."]}, "run_times": {"relaxation_and_ground_state": ["The learned potential PET-OMat, first guess at the structure, which DFT may not use (18 atoms): 11 s on 4 vCPUs (AMD EPYC).", "r²SCAN+U single point, 14 runs: from 7 s (18 atoms, 75 k-points, light settings) to 43 s (18 atoms, 48 k-points, spin-polarised) on 4 vCPUs (AMD EPYC), summing to 4.3 min.", "r²SCAN+U single point, 12 runs (spin-polarised): from 9 s (36 atoms, 50 k-points, light settings) to 72 s (36 atoms, 98 k-points, light settings) on 16 vCPUs (AMD EPYC), summing to 6.7 min.", "r²SCAN+U search for the lowest filling of the orbitals, 3 runs (spin-polarised, light settings): from 47 s (36 atoms, 12 k-points) to 7.3 min (18 atoms, 18 k-points) on 4 vCPUs (AMD EPYC), summing to 11 min.", "r²SCAN+U relaxation, 7 runs (spin-polarised): from 12 s (18 atoms, 75 k-points, 5 steps) to 4.4 min (36 atoms, 54 k-points, 13 steps) on 16 vCPUs (AMD EPYC), summing to 14 min.", "r²SCAN+U single point with band energies, 4 runs (36 atoms, spin-polarised): from 20 s (16 k-points, bands at 11 k-points) to 74 s (160 k-points, bands at 74 k-points) on 16 vCPUs (AMD EPYC), summing to 3.3 min.", "r²SCAN+U+SOC single point with band energies (36 atoms, 16 k-points, bands at 11 k-points): 4.3 min on 16 vCPUs (AMD EPYC).", "Together these used 8.5 vCPU-hours."]}}